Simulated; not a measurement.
{"formula": "TiO2", "space_group": "P4_2/mnm", "property": "point defect", "of": {"defect": "Cu on Ti's site"}, "method": {"name": "HSE06 supercell at one k-point, with the atoms relaxed from where r²SCAN left them after a search in PBEsol, and corrected for its size, with r²SCAN's changes of energy in a larger supercell of 192 atoms", "program": "VASP 6.6.1, with our DFT code for the band gap and the permittivities, and pydefect 0.10.1 for the correction", "known_error": "Twelve levels of V to Ni in five semiconductors, none an oxide or halide, lay 0.2 eV too near the valence band on average and up to 0.75; those tests had no larger supercell and no relaxation in the hybrid. This method failed a later check on 3d metals on a host atom's site, though it would have passed without the cases in Ge. It missed 10 of 29 measured levels, and we allowed at most a fifth. With each missed one put at a band edge, it was off by 22% of the gap on average, and a guess of mid-gap by 22%. That leaves out 16 more, which it hadn't settled or hadn't been run for. Of the 14 in hosts other than Ge it missed 1, and was off by 9%, against that guess's 22%."}, "notes": ["Where Cu has a partly filled d or f shell, its levels are less sure, since its starting structures and spins come from semilocal functionals, and a hybrid too can misplace such a shell.", "Each charge's spin was chosen at a k-point that splits degenerate levels, and in PBEsol unless another came close there, so a higher one may be the true one. Only the nearest neighbours are listed, so longer bonds may be left out.", "In such a compound of Ti, HSE06's gap may be too wide as well as too narrow, and the levels' depths err with it.", "The remaining notes are on the crystal's structure and ground state.", "A real form can lie above another if it is made at high pressure or temperature. DFT can also misrank two forms, as r²SCAN puts rutile above anatase, and hcp Co above bcc.", "The gap in r²SCAN is typically 20 to 30% too narrow, by our tests."], "caution": "Some of these results are doubtful; see the notes after them.", "structure": {"cell": {"a": 4.597, "c": 2.954}, "sites": [["Ti", "2a", 0, 0, 0], ["O", "4f", 0.3046, 0.3046, 0]], "relaxed_in": "r²SCAN", "starting_structure": "a measured one from the Crystallography Open Database"}, "values": {"host_band_gap_eV": 3.4, "stable_charges": [0, -1, -2, -3], "further_charges_may_be_stable": true, "transition_levels": [{"charges": "0/-1", "above_valence_band_eV": null, "below_conduction_band_eV": null}, {"charges": "-1/-2", "above_valence_band_eV": 0.96, "below_conduction_band_eV": 2.44}, {"charges": "-2/-3", "above_valence_band_eV": 2.87, "below_conduction_band_eV": 0.53}], "capture_of_a_carrier": {"charge_before": -1, "captures": "electron", "zero_phonon_line_eV": 2.44, "relaxation_energy_eV": 0.8, "mean_phonon_energy_meV": 81, "huang_rhys_factor": 9.9, "classical_barrier_to_nonradiative_capture_eV": 0.83, "emission_peak_if_radiative_eV": 1.64, "emission_width_at_300_K_eV": 0.63}}, "ground_state": {"method": "r²SCAN", "program": "our DFT code", "energy_above_hull_meV_per_atom": 14, "magnetic_order": "none"}, "notes_on_the_results": {"notes": ["Charges from −1 to −3 were calculated, in a supercell of 78 atoms whose images lie 9.7 Å apart. There, at one mean-value k-point, away from Γ, VASP relaxed twelve defect structures with PBEsol, and then, with r²SCAN, the best at each charge that the defect held. A relaxation stops, often at its first step in the second functional, once it is predicted to gain under 4 meV more in the first or 8 meV in the second, and that gain is counted. One that runs out of steps may have up to 50 meV left. The size correction (after Kumagai and Oba) uses a static permittivity of over 200.", "VASP then relaxed the perfect cell and three of the defect's structures in HSE06, on the same lattice. The perfect cell's atoms moved by up to 0.01 Å, which gained 0.03 eV, and the defect's structures were given the same moves beforehand. The valence-band top is the perfect cell's highest level, moved by r²SCAN's step from its k-point to the true top. The gap of 3.40 eV is HSE06's by our DFT code on r²SCAN's structure, plus the 0.02 eV by which relaxing widened it at the cell's k-point.", "With r²SCAN, VASP also relaxed the states that are stable or nearly so in a larger supercell, of 192 atoms whose images lie 13.0 Å apart, and corrected them likewise. That changed their energies by +0.01 eV at −1, +0.07 eV at −2 and +0.14 eV at −3. HSE06 wasn't run in that cell, and its energies at those charges are given the same changes.", "As the Fermi level rises through the gap, the defect's charge goes from 0 to −1, then −2, then −3. (0/−1) isn't settled: at a charge of 0, a further hole may well be held like the one before it, but this method can't show by how much. (−1/−2) lies 0.96 eV above the valence-band top and 2.44 eV below the conduction-band bottom. (−2/−3) lies 2.87 eV above the valence-band top and 0.53 eV below the conduction-band bottom. It isn't known whether the defect can turn positive.", "Counting from the valence-band top, the study from r²SCAN's energies, in HSE06's gap of 3.38 eV on r²SCAN's structure, has (0/−1) not settled; (−1/−2) at 1.37 eV; (−2/−3) at 2.39 eV.", "At a charge of −3, it has 6 O at 2.07 to 2.14 Å, where Ti had 6 O at 1.94 to 1.99 Å. At a charge of −2, with one unpaired electron and 71% of the atoms' spin on one Cu, it has 6 O at 2.02 to 2.12 Å, where Ti had 6 O at 1.94 to 1.99 Å. At a charge of −1, with two unpaired electrons and 53% of the atoms' spin on one Cu, it has 6 O at 1.99 Å, where Ti had 6 O at 1.94 to 1.99 Å.", "The defect's own relaxation in HSE06 gained 0.02 eV at −1, 0.05 eV at −2 and 0.12 eV at −3.", "At a charge of −1 the defect can capture an electron from the conduction-band bottom, which frees 2.44 eV. The atoms then move, by 1.2 amu^½ Å in mass-weighted distance, and give 0.80 eV to phonons, so the emission peaks at 1.64 eV. Of that relaxation, 0.31 eV is the correction for the cell's size, mostly for the ions' polarisation beyond it. The motion and its forces are only those within the cell. By the forces that set off that motion, the phonons' mean energy is 81 meV, and so the Huang–Rhys factor is 9.9. That makes the band 0.60 eV wide at half its height in the cold, and 0.63 eV at 300 K. The two states' parabolas cross 0.83 eV up, which is the classical barrier to capture without light. Any error in HSE06's gap passes into these energies. Stiff modes rule the phonons' mean energy, so the Huang–Rhys factor is a lower bound. This isn't the light of a transition within Cu's own d or f shells, which wasn't calculated. In our one test, HSE06 put the emission of C in GaN 0.6 eV too low.", "The functionals r²SCAN, HSE06 and DD-RSH-CAM agree that this defect can turn negative (an acceptor level), but not on its charges: in r²SCAN and HSE06 it is stable at a charge of 0, −1, −2 and −3; in DD-RSH-CAM at 0, −1 and −2. A level counts here however deep it is, and needn't dope the crystal. Further charges may be stable in each. Of the levels that can be compared, (−1/−2) differs most: r²SCAN, HSE06 and DD-RSH-CAM put it 41%, 28% and 24% of the way up their gaps, and differ by 17% of the gap. Levels that aren't settled in r²SCAN, HSE06 or DD-RSH-CAM are left out of this comparison, and the functionals may differ more on those. These results aren't independent: each hybrid starts from r²SCAN's structures and spins and tries no other charge, and r²SCAN takes HSE06's band edges.", "Across a series of dopants on Ti's site in this crystal, r²SCAN, HSE06 and DD-RSH-CAM mostly agree on the trend of the levels that all three give as values. Among 10 dopants, 41 pairs of those levels have the same charges and lie at least 5% of the gap apart in some functional, and all three put 37 of these pairs in the same order. That leaves out any level that one of them doesn't settle, on which they may agree less. On whether a dopant can turn positive, negative, both or neither anywhere in the gap, they agree for 12 of the 13 whose stable charges all three give.", "The remaining notes are on the crystal's structure and ground state.", "The crystal lies 14 meV per atom above another structure of this formula, a measured one (COD 7206075) in space group I4_1/amd."]}, "run_times": {"this_property": ["Our DFT code, r²SCAN single point (6 atoms, 144 k-points): 5 s on 4 vCPUs (AMD EPYC).", "Our DFT code, HSE06 single point with band energies (6 atoms, 200 k-points, bands at 3 k-points): 17 s on 16 vCPUs (AMD EPYC).", "Our DFT code, r²SCAN single point with band energies (6 atoms, 490 k-points, bands at 4 k-points): 9 s on 4 vCPUs (Intel Xeon).", "Our DFT code, r²SCAN DFPT Γ-point phonons, permittivity and Born charges with their ground state (6 atoms, 216 k-points, further k-points of its own for the field's response): 23 s on 4 vCPUs (AMD EPYC).", "Our DFT code, r²SCAN DFPT Γ-point phonons with their ground state (6 atoms, 882 k-points): 14 s on 16 vCPUs (AMD EPYC).", "pydefect, finite-size charge corrections, 23 runs: 2 to 3 s each on 4 vCPUs (AMD EPYC), summing to 56 s.", "Its runs, timed or not, include those on the perfect crystal, and the semilocal search for the defect's structures."]}}